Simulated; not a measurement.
{"formula": "Li4CaAs2", "space_group": "R-3m", "property": "effective masses", "method": {"name": "r²SCAN without spin–orbit coupling or phonons, as the bare bands' conductivity masses, averaged over each edge's carriers at 300 K", "program": "The DFT code and BoltzTraP2 26.3.1", "known_error": "In our tests against HSE06 with spin–orbit coupling, r²SCAN's mean masses were 8% off for the electrons of 12 semiconductors and 13% off for the holes of nine, which were mostly too light."}, "notes": ["A carrier's mass is the harmonic mean over directions.", "The distance to the next band is the least at one k-point, among the states within 0.1 eV of the edge.", "Spin–orbit coupling splits a degenerate valence top, and can make the holes' density-of-states mass lighter.", "Coordinates of k are in the reciprocal axes of the conventional cell.", "The remaining notes are on the crystal's structure and ground state.", "The gap in r²SCAN is typically 20 to 30% too narrow, by our tests."], "values": {"electron_mass_mₑ": 0.44, "electron_masses_by_direction_mₑ": {"in the ab plane": 0.57, "along c": 0.3}, "electron_density_of_states_mass_mₑ": 1.4, "effective_density_of_conduction_states_at_300_K_per_cm3": 4.2e+19, "conduction_bottom_at": "zone-boundary point k = (0, 0.5, 1)", "distance_to_the_next_conduction_band_eV": 0.99, "hole_mass_mₑ": 0.5, "hole_masses_by_direction_mₑ": {"in the ab plane": 0.37, "along c": 1.7}, "hole_density_of_states_mass_mₑ": 1.1, "effective_density_of_valence_states_at_300_K_per_cm3": 2.8e+19, "valence_top_at": "Γ", "distance_to_the_next_valence_band_eV": 0.0}, "structure": {"cell": {"a": 4.34, "c": 23.078}, "sites": [["Li", "6c", 0, 0, 0.1367], ["Li", "6c", 0, 0, 0.4229], ["Ca", "3a", 0, 0, 0], ["As", "6c", 0, 0, 0.2506]], "relaxed_in": "r²SCAN", "starting_structure": "a calculated one, made by putting other elements into a structure from the Materials Project or the Crystallography Open Database and relaxing it with the learned potential PET-OMat"}, "ground_state": {"method": "r²SCAN", "program": "dft", "energy_above_hull_meV_per_atom": 6, "magnetic_order": "none"}, "notes_on_the_results": {"notes": ["Two bands meet at the valence top, to within 5 meV."]}, "run_times": {"this_property": ["r²SCAN single point with band energies, 4 runs (7 atoms, 81 k-points): from 8 s (bands at 58 k-points) to 20 s (bands at 258 k-points) on 4 vCPUs (Intel Xeon), summing to 65 s.", "r²SCAN single point with band energies, 2 runs (7 atoms, 81 k-points, bands at 320 k-points): 5 to 8 s each on 16 vCPUs.", "BoltzTraP2, band interpolation and Boltzmann transport (7 atoms, 4 bands, 742 irreducible k-points): 52 s on 4 vCPUs (AMD EPYC).", "Together these used 11 vCPU-minutes."]}}